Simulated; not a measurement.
{"formula": "Sr3GeO5", "space_group": "P4/ncc", "property": "point defect", "of": {"defect": "Cl on O's site", "site": ["O", "4c", 0.25, 0.25, 0.2921]}, "method": {"name": "DD-RSH-CAM supercell at one k-point, with the atoms held where r²SCAN left them after a search in PBEsol, and corrected for its size", "program": "VASP 6.6.1, with our DFT code for the band gap and the permittivities, and pydefect 0.10.1 for the correction", "known_error": "Seventeen donors' levels were 0.19 eV from measured ones on average, but the six deeper than 0.1 eV were 0.4 off and the worst 1.7."}, "notes": ["Charges from +1 to −1 were calculated, in a supercell of 72 atoms whose images lie 10.0 Å apart. There, at one mean-value k-point, away from Γ, VASP relaxed twelve defect structures with PBEsol, and then, with r²SCAN, the best at each charge that the defect held. A relaxation stops, often at its first step in the second functional, once it is predicted to gain under 4 meV more in the first or 8 meV in the second, and that gain is counted. One that runs out of steps may have up to 50 meV left. The size correction (after Kumagai and Oba) uses a static permittivity of 11.0 to 14.0 by axis. Of two sites it is on the one that is lowest at a charge of +1, by 2.70 eV in PBEsol. Its other charges were started only there, and on another site its levels may differ.", "Only the nearest neighbours are listed, so longer bonds may be left out.", "In our tests on nine oxides of Zn, Cd or main-group metals, DD-RSH-CAM's gap was always wider than the measured one, by 0.7 eV on average. So this gap may be too wide, and levels may lie nearer one edge or both than is given.", "The remaining notes are on the crystal's structure and ground state.", "The gap in r²SCAN is typically 20 to 30% too narrow, by our tests."], "caution": "Some of these results are doubtful; see the notes after them.", "values": {"host_band_gap_eV": 6.31, "stable_charges": null, "transition_levels": [{"charges": "+1/-1", "above_valence_band_eV": null, "below_conduction_band_eV": null}]}, "structure": {"origin_choice": 2, "cell": {"a": 7.074, "c": 11.116}, "sites": [["Sr", "4c", 0.25, 0.25, 0.0114], ["Sr", "8f", 0.0558, 0.9442, 0.25], ["Ge", "4b", 0.75, 0.25, 0], ["O", "4c", 0.25, 0.25, 0.2921], ["O", "16g", 0.0755, 0.663, 0.4023]], "relaxed_in": "r²SCAN", "starting_structure": "a calculated one from the Alexandria database"}, "ground_state": {"method": "r²SCAN", "program": "our DFT code", "energy_above_hull_meV_per_atom": 6, "magnetic_order": "none"}, "notes_on_the_results": {"notes": ["VASP then ran DD-RSH-CAM on three of the defect's structures and on the perfect cell, with the atoms held. Those are the states that were stable in r²SCAN or might become so, and the hybrid hasn't tested any other charge. The valence-band top is the perfect cell's highest level, moved by r²SCAN's step from its k-point to the true top, and the gap of 6.3 eV is DD-RSH-CAM's by our DFT code. DD-RSH-CAM's share of exact exchange falls from 100% at short range to 30% at long range, which is the inverse of the crystal's electronic permittivity, and is half way between at 0.3 Å.", "The study in r²SCAN has these doubts. At a charge of −1, but for the move of the conduction-band bottom to HSE06's, electrons are bound hardly more deeply than in the perfect crystal, if at all, and may lie on the host. So that charge isn't counted. Whether a charge more negative than +1 is stable isn't known, since that turns on an energy that this method can't give. The hybrid ran only on its structures, so a level beside a charge of −1 isn't settled here either.", "As the Fermi level rises through the gap, the defect's charge seems to go from +1 to −1. (+1/−1) isn't settled, and came out 5.58 eV above the valence-band top and 0.73 eV below the conduction-band bottom. It takes more than one electron at once (negative U), and there the charge 0 lies 0.47 eV higher.", "Counting from the valence-band top, the study from r²SCAN's energies, in HSE06's gap of 4.6 eV, has (+1/−1) at 4.10 eV. That puts (+1/−1) 0.52 eV below HSE06's conduction-band bottom. Not all of that study's levels are settled.", "At a charge of +1, it has 6 Sr at 2.81 to 3.31 Å and 8 O at 3.23 to 3.38 Å, where O had 6 Sr at 2.44 to 3.12 Å and 8 O at 3.22 to 3.40 Å. At a charge of −1, it has 6 Sr at 2.85 to 3.29 Å and 7 O at 3.19 to 3.42 Å, where O had 6 Sr at 2.44 to 3.12 Å and 7 O at 3.22 to 3.40 Å, and 2 O atoms have moved 0.6 to 0.8 Å off their sites.", "At a charge of −1, DD-RSH-CAM leaves a force of 1.0 eV/Å, net of any in the perfect cell, on an atom, so that state might gain up to some tenths of an eV by relaxing.", "At a charge of −1 the extra electrons spread widely from each of the search's usual starting structures that settled in PBEsol, whose conduction band lies too low. So four distorted starting structures were relaxed again at a k-point where that band lies 0.88 eV higher. The lowest structure that kept those electrons localised was relaxed in r²SCAN at the usual k-point, and kept them there too."]}, "run_times": {"this_property": ["Our DFT code, r²SCAN DFPT permittivity and Born charges with their ground state (36 atoms, 16 k-points, further k-points of its own for the field's response): 30 s on 16 vCPUs (AMD EPYC).", "Our DFT code, RPA@r²SCAN dielectric matrix at one q-point with its ground state (36 atoms, 2 k-points, 2,320 empty bands, 100 eV screening cutoff): 4.8 min on 16 vCPUs (Intel Xeon).", "Our DFT code, DD-RSH-CAM single point (36 atoms, 18 k-points): 2.9 min on 16 vCPUs (Intel Xeon).", "Our DFT code, DD-RSH-CAM's screened stand-in single point with band energies (36 atoms, 18 k-points, bands at 1 k-point): 1.7 min on 16 vCPUs (AMD EPYC).", "Our DFT code, r²SCAN single point (36 atoms, 16 k-points): 12 s on 4 vCPUs (Intel Xeon).", "Our DFT code, HSE06 single point with band energies (36 atoms, 18 k-points, bands at 1 k-point): 2.5 min on 16 vCPUs (Intel Xeon).", "Our DFT code, r²SCAN single point with band energies (36 atoms, 32 k-points, bands at 4 k-points): 21 s on 4 vCPUs (Intel Xeon).", "Our DFT code, r²SCAN DFPT Γ-point phonons, permittivity and Born charges with their ground state (36 atoms, 16 k-points, further k-points of its own for the field's response): 1.8 min on 16 vCPUs (AMD EPYC).", "pydefect, finite-size charge corrections, 14 runs: 2 s each on 4 vCPUs, summing to 28 s.", "Its runs, timed or not, include those on the perfect crystal, and the semilocal search for the defect's structures."]}}